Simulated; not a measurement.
{"step": "SiCl2I2* → SiClI2* + Cl*", "face": "MnP-type RhSi(011)", "about": "Part of a network of reactions for the thermal atomic layer deposition of RhSi on itself. The slab was cut from the crystal at rev-vdW-DF2's lattice (a = 5.570, b = 3.107, c = 6.393 Å), and is 7.0 Å thick, with its lowest 50% of atoms held and Si outermost. In rev-vdW-DF2 it had the lowest surface energy of 38 endings of 9 low-index faces that aren't polar, each in its smallest cell, at chemical potentials midway between those of the film's equilibria with its two neighbouring solids. In rev-vdW-DF2's tests of this slab with Cl, CO and an adatom, a finer k-mesh than the energies' moved an energy of adsorption by up to 0.02 eV (1.2%), and more held layers by 0.05 eV (3.8%), where the percentages are of those energies' mean size. The film is taken to be this form of the crystal, though it may grow in another, or be amorphous.", "method": "Plane-wave PAW DFT in our DFT code. rev-vdW-DF2 made the structures and vibrations, from starts that learned potentials proposed, and r²SCAN+rVV10, optB88-vdW and RPBE are single points on those structures. optB88-vdW is close kin to rev-vdW-DF2, so their agreement shows little, and RPBE has no dispersion, so it binds large fragments too weakly. A star marks what is adsorbed. Each fragment is alone in its cell on a clean face, where a film that grows is crowded and rough. Energies are electronic, with no zero-point energy unless they say so. The slab is Rh48Si48, with its lowest 48 atoms held, in a cell of 1.58 nm² by 25 Å, with a dipole correction. Its k-mesh is 2×2 shifted for structures and 2×2 shifted for energies, which are extrapolated from a Gaussian smearing of 0.2 eV. Each energy had a search for lower electronic states. rev-vdW-DF2's also tested for a magnet, and the other methods have spin only where it found one. Wavenumbers are with the slab held still, so by the reduced mass the stretch of a bond to one of its atoms is too low, by up to about half where that atom is much the lighter. Reactants and products are each at their lowest found, and apart, from runs that aren't among those timed here. For a metal complex that any cycle doses, a whole silane, H2, O2, O3 and N2O, that is only among the forms in which it lands from the gas. Free molecules and solids were relaxed in rev-vdW-DF2 too, in cells and meshes of their own, and each method has one cutoff for them and the slab. Atoms count as bonded within 1.22 times the sum of their covalent radii plus 0.1 Å, and hollows of different stacking aren't told apart.", "search": "The learned potential PET-MAD began 36 scans and 80 guesses with the bonds half made, and refined the lowest, which it also tried at 24 other places. Another learned potential climbed from 32 copies of the lowest tops. DFT tried 2 of the lowest paths, and a lower one may exist. Moves between sites and conformers are taken to be faster than the step. One calculator jumped between all these structures, which is the likely cause of any warning on its trajectory's energy.", "known_errors": ["Against 15 barriers of small molecules on Ru, Rh, Ir and NiAl, derived from measurements (three are those of functionals that match molecular beams, one of them RPBE), the mean absolute error was 0.41 eV (46% of the mean size) in rev-vdW-DF2, 0.50 (55%) in r²SCAN+rVV10, 0.35 (39%) in optB88-vdW and 0.16 (18%) in RPBE. On average rev-vdW-DF2 put the 7 from the gas 0.56 eV (77%) too low, the 5 splittings on the surface 0.29 eV (31%) too low and the 3 recombinations 0.28 eV (22%) too high. In rev-vdW-DF2, 29 differences between them of over 0.2 eV (0.87 on average) were 58% off, and 86% had the right sign. So rev-vdW-DF2 missed our pass mark (0.2 eV and 25%, with differences under 50% off and 85% right in sign). RPBE met it. Trends between faces are barely tested. No measured case had a halogen, a precursor or a large ligand, or was on Mo or a silicide.", "A random 162 steps were searched again on PET-MAD alone, about three times as hard and from another seed. In rev-vdW-DF2 its top was over 0.1 eV lower (about 14% of a typical barrier) in 24, and that much higher in 11. Only 10 of the lower ones were converged saddles that lead to the products, and those were at most 0.5 eV lower.", "As a test of the program alone, VASP made r²SCAN+rVV10 single points on the same structures for 1099 steps of smaller fragments without spin. Its barriers differed from our DFT code's by a mean 0.004 eV (0.6% of their mean size), and by at most 0.03."], "outcome": "The top is a saddle that was converged on DFT's forces, with a negative curvature along its mode. DFT relaxations from its two sides gave the structures before and after it. Those could stop at 0.05 eV/Å, so either may be a shelf and no true minimum.", "top_above_the_reactants_eV": {"rev-vdW-DF2": 0.25, "r²SCAN+rVV10": 0.39, "optB88-vdW": 0.23, "RPBE": 0.35, "range": "0.16 eV, 52% of their mean size (0.16 eV without RPBE)"}, "top_above_the_free_molecule_eV": {"rev-vdW-DF2": -0.63, "r²SCAN+rVV10": -0.5, "optB88-vdW": -0.72, "RPBE": 0.59, "range": "1.31 eV, 215% of their mean size (0.22 eV without RPBE)", "signs": "differ, but only by RPBE's"}, "rates": {"about": "By transition-state theory, at kT/h over the highest in free energy of the top and the two sides, with no tunnelling, diffusion or count of equivalent paths. Where two fragments meet, a constant is per site, and is to be multiplied by both coverages. The adsorbate's atoms vibrate harmonically on a rigid slab, with imaginary modes and those under 50 cm⁻¹ raised to that, which understates the entropy of what is loosely bound.", "°C": [200, 300, 400], "forward": {"rev-vdW-DF2_zero_point_change_to_the_top_eV": -0.02, "rev-vdW-DF2_prefactor_over_the_top_at_300_°C_per_s": "3.4e+12", "log10_rate_constant_per_s": {"rev-vdW-DF2": [10.0, 10.5, 10.8], "r²SCAN+rVV10": [8.5, 9.3, 9.8], "optB88-vdW": [10.2, 10.7, 11.0], "RPBE": [9.0, 9.6, 10.1], "range": [1.7, 1.4, 1.2], "range_without_RPBE": [1.7, 1.4, 1.2]}}, "from_the_gas": {"about": "Of an ideal gas that is trapped at every collision, and then either leaves or takes this step, on 15 sites a nm².", "collisions_per_site_and_s_at_10_Pa": [4300.0, 3900.0, 3600.0], "log10_chance_per_collision": {"rev-vdW-DF2": [0.0, 0.0, -0.2], "r²SCAN+rVV10": [-0.1, -0.4, -0.8], "optB88-vdW": [0.0, 0.0, -0.1], "RPBE": [-11.1, -9.8, -8.9], "range": [11.1, 9.8, 8.8], "range_without_RPBE": [0.1, 0.4, 0.7]}}}, "in_rev-vdW-DF2": {"apart": {"SiCl2I2*": "I to 1 Si; I to 2 Rh", "Cl*": "Cl to 1 Si"}, "along_the_path": {"before": {"eV_against_the_top_on_the_structures_mesh": -0.18, "parting_Cl1–Si2_Å": 2.06, "bonded": "I to 1 Rh (×2)"}, "top": {"eV_against_the_top_on_the_structures_mesh": 0.0, "parting_Cl1–Si2_Å": 2.14, "bonded": "I to 2 Rh; I to 1 Si"}, "after": {"eV_against_the_top_on_the_structures_mesh": -2.17, "parting_Cl1–Si2_Å": 4.07, "bonded": "Cl to 1 Si; Si to 2 Rh; I to 2 Rh and 1 Si; I to 1 Si"}}, "at_the_top": {"bonds_to_the_slab_Å": {"I4–Rh(s)": [2.8, 3.15], "I5–Si(s)": [3.02]}, "own_bonds_Å": {"Cl1–Si2": 2.14, "Si2–Cl3": 2.08, "Si2–I4": 2.76, "Si2–I5": 2.6}, "bader_charge_e": -0.22, "bader_charges_e": {"Cl1": -0.69, "Si2": 1.61, "Cl3": -0.7, "I4": -0.13, "I5": -0.3}, "work_function_eV": {"clean": 4.84, "with_it": 4.84}, "d_band_centre_of_the_bonded_atoms_when_clean_eV": -2.06, "largest_move_of_a_slab_atom_Å": 0.12, "wavenumbers_cm-1": "53i 18 19 35 44 60 63 84 95 100 116 180 289 405 500", "structure_Å": "Cl1 0.00 0.00 2.77; Si2 -1.92 0.66 3.47; Cl3 -1.73 0.65 5.54; I4 -2.46 2.89 1.93; I5 -3.46 -1.34 2.87; Rh(s) -3.05 4.47 -0.73; Rh(s) -1.00 2.50 -0.42; Si(s) -2.79 -2.29 0.09"}}, "notes": ["SiClI2* has no energy, as it relaxed to SiClI* + I*.", "SiCl2I2* is taken as it lands from the gas, with no full bond from its Si to the slab. A form with one may be much lower, and may be the one in which it lands on another face.", "Past the top further bonds part, to give SiClI* + Cl* + I*, so the path doesn't end at the equation's products, and any backward rate follows only from detailed balance.", "In RPBE the reactant lies above the free molecule at this structure, so that method's rates here mean little."], "run_times": ["a search for a fragment's poses with the learned potential PET-MAD (101 atoms): 584 s on 16 vCPUs (AMD EPYC).", "a search for a step's saddles with the learned potential PET-MAD (101 atoms): 2,848 s on 16 vCPUs (AMD EPYC).", "rev-vdW-DF2 search for a saddle and its ends in our DFT code, with the learned potential PET-MAD choosing the steps (101 atoms): 1,984 s on 16 vCPUs (AMD EPYC).", "rev-vdW-DF2 relaxation of a slab in our DFT code (96 atoms): 34 s on 16 vCPUs (AMD EPYC).", "rev-vdW-DF2 single point on a slab in our DFT code, with a search for lower electronic states, 3 runs (96 to 101 atoms): 30 to 434 s each on 16 vCPUs (AMD EPYC, Intel Xeon).", "r²SCAN+rVV10 single point on a slab in our DFT code, with a search for lower electronic states, 2 runs (96 to 101 atoms): 138 to 171 s each on 16 vCPUs (AMD EPYC).", "optB88-vdW single point on a slab in our DFT code, with a search for lower electronic states, 2 runs (96 to 101 atoms): 26 to 43 s each on 16 vCPUs (AMD EPYC).", "RPBE single point on a slab in our DFT code, with a search for lower electronic states, 2 runs (96 to 101 atoms): 19 to 39 s each on 16 vCPUs (AMD EPYC).", "searches for saddles and their ends with a learned potential, and not DFT (101 atoms): 19 s on one shared H100.", "rev-vdW-DF2 force constants of an adsorbate by finite differences in our DFT code (101 atoms): 872 s on 16 vCPUs (Intel Xeon)."]}